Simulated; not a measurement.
{"formula": "LaCoGa", "space_group": "P2_1/c", "property": "electric field gradients and quadrupole couplings", "method": {"name": "r²SCAN", "program": "dft", "known_error": "In our tests on 74 crystals, 83 quadrupole couplings of various elements lay typically 10% from the measured ones, and within 25% four times in five, though small ones can be far off."}, "notes": ["The gradients are for atoms at rest. Vzz is the tensor's principal value of largest size. A coupling is the size of eQVzz/h, for the isotope's tabulated quadrupole moment Q (Stone, IAEA, INDC(NDS)-0833, 2021).", "The remaining notes are on the crystal's structure and ground state.", "r²SCAN puts the magnetic metals Cr, Fe and Co too low in energy beside many of their compounds, so one that has been made can seem unstable, most of all where that element is among its competing phases."], "caution": "Some of these results are doubtful; see the notes after them.", "values": {"sites": {"La": {"Vzz_1e21_V_per_m2": 17.9, "asymmetry": 0.17, "isotope": "139La", "quadrupole_coupling_size_MHz": 89.3, "highest_NQR_line_MHz": 19.1}, "Co": {"Vzz_1e21_V_per_m2": 10.3, "asymmetry": 0.24, "isotope": "59Co", "quadrupole_coupling_size_MHz": 104, "highest_NQR_line_MHz": 22.2}, "Ga": {"Vzz_1e21_V_per_m2": -13.7, "asymmetry": 0.81, "Vzz_axis": "at 14° to its shortest bond (to Co)", "isotope": "69Ga", "quadrupole_coupling_size_MHz": 56.8, "highest_NQR_line_MHz": 31.3}}}, "structure": {"cell": {"a": 6.034, "b": 6.19, "c": 8.499, "beta": 128.57}, "sites": [["La", "4e", 0.1808, 0.1402, 0.3988], ["Co", "4e", 0.3433, 0.6288, 0.3398], ["Ga", "4e", 0.3361, 0.6422, 0.6177]], "relaxed_in": "r²SCAN", "starting_structure": "a calculated one from the Alexandria database"}, "ground_state": {"method": "r²SCAN", "program": "dft", "energy_above_hull_meV_per_atom": 69, "magnetic_order": "none"}, "notes_on_the_results": {"notes": ["By Löwdin's projections, Ga's p orbital along the axis of Vzz holds 0.92 electrons, and the two across it 0.72 each on average. These counts move charge from anions to cations, so they compare only between sites with like neighbours, and to about 0.03 electron. In our tests an imbalance of under 0.2 electron followed the gradient poorly.", "At La and Co, a coarser mesh of k-points may change the gradient by up to a quarter, or by 0.04 × 10²¹ V/m² where it is small.", "Where the asymmetry is near 1, Vzz's sign and axis say little.", "The remaining notes are on the crystal's structure and ground state.", "Another structure of this formula, one built by analogy with a form of CeCoGa, in space group C2/m, lies 12 meV per atom below the crystal."]}, "run_times": {"this_property": ["r²SCAN single point with electric field gradients, 2 runs (12 atoms): 15 s (336 k-points) and 25 s (770 k-points) on 16 vCPUs (AMD EPYC).", "r²SCAN single point (12 atoms, 336 k-points): 31 s on 16 vCPUs (Intel Xeon).", "Together these used 19 vCPU-minutes."]}}